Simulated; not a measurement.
{"property": "hyperfine couplings of a paramagnetic defect, as ESR and ENDOR would see them", "host": "monoclinic HfO₂", "formula": "HfO2", "defect": "C on a site of O next to Sn on a site of Hf", "symbol": "C_O–Sn_Hf", "charge": 1, "spin_S": "1/2", "lies_on": "site 2 of O's 2 kinds (3 Hf at a mean 2.08 Å in the crystal)", "method": "Every coupling is calculated by DFT, and not measured, in the plane-wave PAW program VASP 6.6.1 (a patched build), with the tensors as in Szász, Hornos, Marsman and Gali (Phys. Rev. B 88, 075202). Each is under its method's name: the screened hybrid HSE06; DD-PBE0, an unscreened hybrid with a share of 1/ε∞ = 0.22 of exact exchange (with ε∞ from r²SCAN in our DFT code); the meta-GGA r²SCAN; or the GGA PBEsol. With less exact exchange a trapped carrier tends to spread further. The cell has 144 sites, on r²SCAN's lattice from our DFT code, with the Γ point alone, a cutoff of 400 eV and the PAW files C, Hf_sv, O and Sn_d_GW. The starting structure and the spin came from an earlier search over sites, shapes and spins, in r²SCAN and HSE06 in our DFT code. HSE06 relaxed it at that spin, aiming at forces under 0.05 eV/Å. Each method was then made self-consistent at that one structure and spin, from HSE06's orbitals. The contact term includes VASP's perturbative term for the core's polarisation at C and O, which VASP finds with a GGA's potential in every method. It leaves out the frozen core's polarisation at Hf and Sn. No quadrupole coupling is given for Hf, as the field gradient there depends too much on the PAW file or on spin–orbit coupling. The calculation is scalar-relativistic, with no spin–orbit coupling, and so has no g shift and no orbital term. It has no vibrations either. Nuclear spins, moments and abundances are from EasySpin's table, after Stone (IAEA INDC(NDS)-0658 and 0650).", "lab_check": "For nuclei other than transition-metal guests' own, the method passed its check against 73 measured couplings of 45 centres: HSE06's median error in a coupling's size was 7%, with 65 within 30%. DD-PBE0's was 7%, r²SCAN's 10% and PBEsol's 19%. HSE06's median error in 16 measured quadrupole couplings' sizes was 8%, and 58 of 71 centres had the point group of their source's model. Signs weren't checked, and many of the measured values were read from abstracts or from others' tables. Another 8 measured centres have no finished calculation.", "known_error": "In tests in HSE06 on a few centres, the largest coupling of the atom with the most spin changed by up to 7% in a cell twice as large (5 centres, in SiC, AlN, Si₃N₄ and HfO₂), by up to 3% with a higher cutoff and finer grids (9 centres), and by under 1% when relaxed further (10). In the first two of those tests, weaker couplings changed by up to 11% and 6%. All of those were at the Γ point. For five more centres in smaller cells of InGaZnO₄, In₂O₃ and ZnO, three of them at a mean-value point, the higher cutoff and finer grids changed none by over 4%. In narrower gaps the spin reaches further, and the errors are larger: for Se⁺ in Si, in PBEsol, 512 sites on a mesh changed the nearest Si's coupling by about 20%, and a weaker one by over a factor of two. Each PAW file was tested on a few small radicals or free ions, against all-electron X2C in PySCF in the same functional, with the coupling's operator by our own code. Each isotope below has VASP's error in a for the worst test with s-like spin, and for the worst with pure p or d spin, whose a comes from polarisation alone, where there was such a test. Those errors are percentages of the all-electron HSE06 value, and a positive one lies on the side away from zero. With p or d spin, much of r²SCAN's and PBEsol's difference from HSE06 in a is this error in the core's treatment, so b and the atoms' spins compare the functionals more fairly. The field gradients weren't tested in that way. Quadrupole couplings of B, Zn, Ga, Ge and In may be somewhat off. Searching 61 defects again, with three times the random moves, found a lower state at 7 of their 183 stable charges (4%).", "definitions": "Couplings are for H = S·A·I, with the state's whole spin S, and include the sign of the isotope's magnetic moment. The isotropic part a is the contact term. The axial part b is half of the dipolar principal value of largest size, so an axial tensor has a + 2b along its axis and a − b across it. At g = 2, 28.0 MHz splits a line by 1 mT. Vzz is the electric field gradient's principal value of largest size, and η is |Vxx − Vyy|/|Vzz|. In the methods other than HSE06, b and Vzz are from the principal values whose axes lie nearest to HSE06's. An atom's spin is the net spin, in electrons, of all the space that is nearer to it than to any other atom, so a vacancy's is shared among its neighbours. The parts by angular momentum are those within its PAW sphere, which misses much of a diffuse orbital and can take in some of a neighbour's. Places are in Å from the defect's middle. They and the axes are in the Cartesian frame of the primitive cell below. A small v is a vacancy.", "notes": ["In the search this charge was never the lowest, at any Fermi level in the gap, so it would be seen only out of equilibrium, as after light or irradiation."], "structure_in_HSE06": {"in_words": "One C lies 0.71 Å from a 3-fold site of O, with 1 O at 1.41 Å, 1 Sn at 2.14 Å and 2 Hf at 2.31 to 2.33 Å. One Sn lies on a 7-fold site of Hf, with 6 O at 2.06 to 2.62 Å and 1 C at 2.14 Å. Those two atoms are 2.14 Å apart. Of the host's other atoms, these have drawn apart: Hf–O from 2.14 to 3.04 Å.", "atoms_as_element_x_y_z_spin": ["C 0.68 0.57 -0.60 0.69", "Sn -0.68 -0.57 0.60 -0.01", "O 0.77 0.18 -1.94 0.08", "O 0.99 -1.72 0.98 0.02", "O 0.10 0.30 2.37 0.00", "O -1.81 -1.97 1.73 0.00", "O -1.43 -1.88 -0.90 0.00", "O -2.27 0.66 1.46 0.00", "Hf 2.20 2.19 0.05 0.01", "Hf -0.43 1.92 -2.14 0.08", "O -1.96 0.78 -1.25 0.04", "O 1.39 2.83 -1.82 0.01", "O 3.32 0.62 -1.11 0.02"]}, "spin_on_all_atoms_by_element": {"HSE06": {"C": 0.69, "Hf": 0.1, "O": 0.21, "Sn": -0.01}, "DD-PBE0": {"C": 0.68, "Hf": 0.11, "O": 0.22, "Sn": -0.01}, "r²SCAN": {"C": 0.68, "Hf": 0.1, "O": 0.22, "Sn": -0.01}, "PBEsol": {"C": 0.63, "Hf": 0.12, "O": 0.26, "Sn": -0.01}}, "isotopes": {"¹¹⁹Sn": {"I": "1/2", "γ/2π_MHz/T": -15.966, "natural_abundance_percent": 8.59, "tests_on_radicals": {"with s-like spin": {"all_electron_a_in_HSE06_MHz": -4108, "VASP's_error_percent": {"HSE06": -2, "r²SCAN": -3, "PBEsol": 4}}, "with pure p spin": {"all_electron_a_in_HSE06_MHz": -1134, "VASP's_error_percent": {"HSE06": -9, "r²SCAN": -22, "PBEsol": 8}}, "VASP's_error_in_b_in_HSE06_percent": 0}}, "¹³C": {"I": "1/2", "γ/2π_MHz/T": 10.708, "natural_abundance_percent": 1.07, "tests_on_radicals": {"with s-like spin": {"all_electron_a_in_HSE06_MHz": 288, "VASP's_error_percent": {"HSE06": 1, "r²SCAN": 9, "PBEsol": 5}}, "with pure p spin": {"all_electron_a_in_HSE06_MHz": 83.2, "VASP's_error_percent": {"HSE06": 5, "r²SCAN": 40, "PBEsol": 19}}, "VASP's_error_in_b_in_HSE06_percent": 3}}, "¹⁷O": {"I": "5/2", "γ/2π_MHz/T": -5.774, "Q_barn": -0.0256, "natural_abundance_percent": 0.038, "tests_on_radicals": {"with s-like spin": {"all_electron_a_in_HSE06_MHz": -275, "VASP's_error_percent": {"HSE06": 3, "r²SCAN": 15, "PBEsol": 6}}, "with pure p spin": {"all_electron_a_in_HSE06_MHz": -58.8, "VASP's_error_percent": {"HSE06": 5, "r²SCAN": 69, "PBEsol": 19}}, "VASP's_error_in_b_in_HSE06_percent": 2}}, "¹⁷⁷Hf": {"I": "7/2", "γ/2π_MHz/T": 1.728, "Q_barn": 3.37, "natural_abundance_percent": 18.6, "tests_on_radicals": {"with pure d spin": "none", "with s-like spin": {"all_electron_a_in_HSE06_MHz": 511, "VASP's_error_percent": {"HSE06": 10, "r²SCAN": 10, "PBEsol": 12}}, "VASP's_error_in_b_in_HSE06_percent": -7}}}, "about_the_shells": "No symmetry was imposed on the runs. The approximate point group has those of the crystal's operations that keep the nearby atoms within 0.07 Å (0.2 Å in a flexible network, if its bonds match), and the main spins and their couplings within 15%, in HSE06 or on a mesh if one was run. Spins and tensors are averaged over it, since the supercell and its k-point often have less symmetry than the defect. Where they split like nuclei by more than that, the group found is too low. A shell is the nuclei of one element that lie about as far from the defect's middle and whose principal values match within about 5% of the largest, by symmetry or by chance. Its values are their mean, and its place, neighbours and axis are those of one of them. Only the defect's own atoms, those with the most spin and the most strongly coupled are given, and none that lies nearly as close to the defect's image in the next cell. The values are for one frozen structure, whose spin can be gathered on fewer atoms than ESR finds. A real centre that hops or tunnels between like distortions shows their average, and one on another of the host's sites may differ.", "approximate_point_group": "C1", "shells": [{"nucleus": "¹¹⁹Sn", "count": 1, "role": "the defect's own", "place_Å": "-0.68 -0.57 0.60", "from_the_nearest_atom_with_the_most_spin_Å": 2.14, "neighbours": "5 O at 2.06 to 2.19 Å and 1 C at 2.14 Å", "spin_on_each_atom": {"HSE06": -0.007, "DD-PBE0": -0.006, "r²SCAN": -0.008, "PBEsol": -0.005}, "spin_in_its_sphere_in_HSE06": {"s": -0.015, "p": -0.005, "d": 0.004, "f": 0.003}, "isotropic_a_MHz": {"HSE06": 739, "DD-PBE0": 722, "r²SCAN": 780, "PBEsol": 705}, "axial_b_MHz": {"HSE06": 9.57, "DD-PBE0": 9.19, "r²SCAN": 10.7, "PBEsol": 6.18}, "principal_values_in_HSE06_MHz": [758, 734, 724], "axis_of_b_in_HSE06": "-0.49 -0.53 0.69"}, {"nucleus": "¹³C", "count": 1, "role": "the defect's own and the one with the most spin in HSE06", "place_Å": "0.68 0.57 -0.60", "neighbours": "1 O at 1.41 Å, 1 Sn at 2.14 Å and 2 Hf at 2.31 to 2.33 Å", "spin_on_each_atom": {"HSE06": 0.688, "DD-PBE0": 0.683, "r²SCAN": 0.683, "PBEsol": 0.631}, "spin_in_its_sphere_in_HSE06": {"s": 0.025, "p": 0.346}, "isotropic_a_MHz": {"HSE06": 96.1, "DD-PBE0": 93.6, "r²SCAN": 158, "PBEsol": 77.8}, "core's_part_of_a_in_HSE06_MHz": -73.2, "axial_b_MHz": {"HSE06": 63.7, "DD-PBE0": 63.5, "r²SCAN": 66.0, "PBEsol": 57.8}, "principal_values_in_HSE06_MHz": [224, 36.5, 28.1], "axis_of_b_in_HSE06": "0.80 -0.51 0.32"}, {"nucleus": "¹⁷O", "count": 1, "place_Å": "0.77 0.18 -1.94", "from_the_nearest_atom_with_the_most_spin_Å": 1.41, "neighbours": "1 C at 1.41 Å and 2 Hf at 2.13 to 2.22 Å", "spin_on_each_atom": {"HSE06": 0.081, "DD-PBE0": 0.082, "r²SCAN": 0.08, "PBEsol": 0.087}, "spin_in_its_sphere_in_HSE06": {"s": 0.001, "p": 0.049}, "isotropic_a_MHz": {"HSE06": -6.8, "DD-PBE0": -6.39, "r²SCAN": -17.7, "PBEsol": -2.27}, "core's_part_of_a_in_HSE06_MHz": 9.28, "axial_b_MHz": {"HSE06": -13.1, "DD-PBE0": -13.2, "r²SCAN": -12.1, "PBEsol": -13.3}, "principal_values_in_HSE06_MHz": [-33.0, 7.33, 5.3], "axis_of_b_in_HSE06": "0.81 -0.56 0.17", "quadrupole_coupling_eQVzz/h_MHz": {"HSE06": -7.98, "DD-PBE0": -7.95, "r²SCAN": -7.96, "PBEsol": -7.36}, "η_in_HSE06": 0.91}, {"nucleus": "¹⁷⁷Hf", "count": 1, "place_Å": "-0.43 1.92 -2.14", "from_the_nearest_atom_with_the_most_spin_Å": 2.33, "neighbours": "6 O at 2.04 to 2.17 Å and 1 C at 2.33 Å", "spin_on_each_atom": {"HSE06": 0.083, "DD-PBE0": 0.083, "r²SCAN": 0.081, "PBEsol": 0.083}, "spin_in_its_sphere_in_HSE06": {"p": 0.005, "d": 0.066}, "isotropic_a_MHz": {"HSE06": 5.46, "DD-PBE0": 5.47, "r²SCAN": 5.05}, "axial_b_MHz": {"HSE06": 10.3, "DD-PBE0": 10.3, "r²SCAN": 9.94, "PBEsol": 9.94}, "principal_values_in_HSE06_MHz": [26.1, -6.14, -3.56], "axis_of_b_in_HSE06": "0.13 -0.06 0.99"}, {"nucleus": "¹⁷⁷Hf", "count": 1, "place_Å": "2.66 -0.88 -2.44", "from_the_nearest_atom_with_the_most_spin_Å": 3.07, "neighbours": "7 O at 2.04 to 2.25 Å", "spin_on_each_atom": {"HSE06": 0.007, "DD-PBE0": 0.007, "r²SCAN": 0.008, "PBEsol": 0.009}, "spin_in_its_sphere_in_HSE06": {"s": 0.001, "p": 0.001, "d": 0.006}, "isotropic_a_MHz": {"HSE06": 20.1, "DD-PBE0": 20.4, "r²SCAN": 20.3, "PBEsol": 22.7}, "axial_b_MHz": {"HSE06": 1.54, "DD-PBE0": 1.57, "r²SCAN": 1.4, "PBEsol": 1.79}, "principal_values_in_HSE06_MHz": [23.2, 18.7, 18.4], "axis_of_b_in_HSE06": "0.82 -0.58 -0.01"}, {"nucleus": "¹⁷O", "count": 1, "place_Å": "-1.96 0.78 -1.25", "from_the_nearest_atom_with_the_most_spin_Å": 2.72, "neighbours": "3 Hf at 2.10 to 2.16 Å", "spin_on_each_atom": {"HSE06": 0.035, "DD-PBE0": 0.036, "r²SCAN": 0.037, "PBEsol": 0.041}, "spin_in_its_sphere_in_HSE06": {"s": 0.002, "p": 0.025}, "isotropic_a_MHz": {"HSE06": -12.3, "DD-PBE0": -12.1, "r²SCAN": -14.4, "PBEsol": -10.2}, "core's_part_of_a_in_HSE06_MHz": 4.18, "axial_b_MHz": {"HSE06": -5.4, "DD-PBE0": -5.45, "r²SCAN": -5.78, "PBEsol": -6.0}, "principal_values_in_HSE06_MHz": [-23.1, -7.06, -6.77], "axis_of_b_in_HSE06": "0.76 -0.06 0.64", "quadrupole_coupling_eQVzz/h_MHz": {"HSE06": 1.25, "DD-PBE0": 1.22, "r²SCAN": 1.14, "PBEsol": 0.99}, "η_in_HSE06": 0.53}, {"nucleus": "¹⁷O", "count": 1, "place_Å": "3.32 0.62 -1.11", "from_the_nearest_atom_with_the_most_spin_Å": 2.7, "neighbours": "4 Hf at 2.11 to 2.25 Å", "spin_on_each_atom": {"HSE06": 0.02, "DD-PBE0": 0.02, "r²SCAN": 0.021, "PBEsol": 0.023}, "spin_in_its_sphere_in_HSE06": {"s": 0.001, "p": 0.013}, "isotropic_a_MHz": {"HSE06": -9.63, "DD-PBE0": -9.5, "r²SCAN": -10.9, "PBEsol": -8.43}, "core's_part_of_a_in_HSE06_MHz": 2.04, "axial_b_MHz": {"HSE06": -2.92, "DD-PBE0": -2.95, "r²SCAN": -3.2, "PBEsol": -3.2}, "principal_values_in_HSE06_MHz": [-15.5, -6.75, -6.67], "axis_of_b_in_HSE06": "0.92 0.25 -0.30", "quadrupole_coupling_eQVzz/h_MHz": {"HSE06": -0.79, "DD-PBE0": -0.79, "r²SCAN": -0.76, "PBEsol": -0.75}, "η_in_HSE06": 0.55}, {"nucleus": "¹⁷O", "count": 1, "place_Å": "0.99 -1.72 0.98", "from_the_nearest_atom_with_the_most_spin_Å": 2.8, "neighbours": "2 Hf at 1.99 to 2.10 Å and 1 Sn at 2.06 Å", "spin_on_each_atom": {"HSE06": 0.019, "DD-PBE0": 0.019, "r²SCAN": 0.02, "PBEsol": 0.023}, "spin_in_its_sphere_in_HSE06": {"s": 0.001, "p": 0.013}, "isotropic_a_MHz": {"HSE06": -7.24, "DD-PBE0": -7.13, "r²SCAN": -8.04, "PBEsol": -6.05}, "core's_part_of_a_in_HSE06_MHz": 2.21, "axial_b_MHz": {"HSE06": -3.36, "DD-PBE0": -3.39, "r²SCAN": -3.7, "PBEsol": -3.83}, "principal_values_in_HSE06_MHz": [-13.9, -4.22, -3.54], "axis_of_b_in_HSE06": "0.13 0.81 -0.58", "quadrupole_coupling_eQVzz/h_MHz": {"HSE06": -1.72, "DD-PBE0": -1.69, "r²SCAN": -1.51, "PBEsol": -1.49}, "η_in_HSE06": 0.6}], "agreement_between_methods": {"about": "Each is against HSE06. The overlap is 1 − Σ|s − s′|/Σ(|s| + |s′|) over all atoms, and is 1 where their spins are the same. The counts and the mean are over the shells above that have a principal value of 5 MHz or more in HSE06, and the mean is of the changes' sizes, in the principal value whose axis lies nearest to that of HSE06's largest. DD-PBE0 has nearly HSE06's share of exact exchange in this host, so their agreement is little test.", "DD-PBE0": {"overlap_of_the_atoms'_spins": 1.0, "shells_with_the_same_sign_of_a": "8 of 8", "same_strongest_shell": true, "mean_change_in_the_largest_principal_value_percent": 1}, "r²SCAN": {"overlap_of_the_atoms'_spins": 0.99, "shells_with_the_same_sign_of_a": "8 of 8", "same_strongest_shell": true, "mean_change_in_the_largest_principal_value_percent": 13}, "PBEsol": {"overlap_of_the_atoms'_spins": 0.94, "shells_with_the_same_sign_of_a": "8 of 8", "same_strongest_shell": true, "mean_change_in_the_largest_principal_value_percent": 7}}, "host_crystal": {"space_group": "P2_1/c", "primitive_cell_Å": ["5.1136 0.0000 -0.0068", "0.0000 5.1816 0.0000", "-0.8647 0.0000 5.2237"], "supercell_matrix": [[-1, 2, -1], [1, 2, 1], [2, -1, -1]], "nearest_image_Å": 12.4}, "run_times": ["a rough start in PBEsol or PBEsol+U, an HSE06 relaxation, and the couplings in HSE06 and then in the three other methods, in VASP (144 atoms): 11,620 s on 16 vCPUs (Intel Xeon)."]}